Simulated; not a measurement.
{"material": "amorphous C₅₃Si₄₇ at 2.746 g/cm³", "family": "covalent amorphous films", "design": {"base": "C", "second": "Si", "second_percent": 47, "third": null, "third_percent": 0, "fourth": null, "fourth_percent": 0, "packing": 105}, "nominal_atomic_percent": {"C": 53.0, "Si": 47.0}, "method": "One cell of this glass, which learned potentials quenched from the melt and DFT then relaxed. One cell's values scatter about the glass's. Springs hindered gas molecules from forming while it was hot, and where there is Si they also hinder any O from bonding to C or H. The density is an input. So fast a quench leaves far more dangling bonds than a real film has, and the composition may really crystallise or unmix. VASP then calculated the cells in r²SCAN+rVV10 at one k-point, without spin. A cell counts as relaxed if no force is over 0.15 eV/Å. A learned potential proposes how the ions follow a strain or a field, and directions in which it slides are pinned. That can leave one cell's modulus a fifth too high. The moduli are Voigt's averages, an upper bound. Neighbours are counted within 0.4 Å of the sum of their covalent radii but not across four-membered rings, and their means are over the atoms other than hydrogen. The mean bond length averages each kind of bond's median, and leaves out bonds to hydrogen. The formation energy is from the elements' crystals and molecules, whose runs had their own cutoff and k-meshes, with no correction. The electrons' responses are plain r²SCAN's. The spectrum is of independent electrons on a finer mesh, with the empty bands raised by HSE06's shift. The index is at 633 nm, from ε∞ in a finite field, with that spectrum's dispersion. A defect's absorption can pull a cell's index below √ε∞.", "check_against_measurements": {"summary": "Against measurements on deposited films, at their measured densities, this method's mean error, and its root-mean-square error in a change, were: Young's modulus 15% high and 31% (9 cases, and 4 with no value); index 31% high and 76% (10 cases, and 7 with no value); dielectric constant κ 4% low and 23% (13 cases, and 1 with no value). Over amorphous materials of all sorts, they were 1% high and 2% for 50 bond lengths, and 1% high and 13% for 53 coordination numbers. The index did no better than predicting no change. No formation energy or thermal conductivity was compared.", "properties": {"Young's modulus": {"bar": "missed, with an error in a change of 31%, against a bar of 22% and 143% for predicting no change", "least_change_taken_as_resolved": "37%"}, "dielectric constant κ": {"bar": "missed, with an error in a change of 23%, against a bar of 15% and 40% for predicting no change", "least_change_taken_as_resolved": "27%"}, "mean bond length": {"bar": "missed, with an error in a change of 2.7% among films, against a bar of 2% and 22% for predicting no change", "least_change_taken_as_resolved": "4%"}, "mean coordination number": {"bar": "missed, with an error in a change of 13% (15% among films), against a bar of 10% and 69% for predicting no change", "least_change_taken_as_resolved": "17%"}}, "failed": {"refractive index": "an error in a change of 76%, against a bar of 3.5% and 18% for predicting no change"}}, "atoms_in_the_cell": {"C": 53, "Si": 47}, "density_g_per_cm3": 2.746, "youngs_modulus_gpa": 286.719, "mean_coordination": 3.88, "mean_bond_length_angstrom": 1.906, "formation_energy_ev_per_atom": 0.175, "pressure_gpa": -9.909, "bulk_modulus_gpa": 139.113, "shear_modulus_gpa": 123.961, "failures": [], "structure_from_the_learned_potential": {"cubic_cell_side_angstrom": 10.577, "positions_angstrom": {"C": [[5.494, 1.399, 7.355], [8.117, 8.878, 3.615], [10.541, 3.572, 1.494], [0.969, 6.856, 4.217], [9.155, 6.264, 2.426], [3.138, 8.68, 4.439], [8.461, 3.76, 3.997], [0.301, 1.575, 7.17], [7.846, 2.413, 9.187], [2.804, 3.335, 7.729], [6.668, 6.314, 9.806], [8.268, 2.826, 7.935], [6.207, 6.617, 7.16], [8.009, 9.19, 0.092], [1.558, 6.202, 1.088], [5.51, 0.008, 4.532], [2.943, 1.423, 5.348], [8.157, 10.318, 7.814], [8.855, 7.141, 1.317], [3.414, 6.035, 6.011], [4.252, 0.758, 0.194], [8.227, 1.028, 5.375], [5.387, 9.166, 9.065], [1.192, 1.154, 10.461], [3.639, 7.617, 3.741], [2.787, 0.095, 8.055], [5.515, 3.086, 4.53], [2.78, 8.973, 0.178], [3.493, 6.476, 8.987], [0.174, 9.178, 1.885], [6.279, 6.178, 3.803], [8.697, 9.093, 6.929], [8.579, 1.639, 10.203], [2.69, 0.293, 2.759], [0.086, 3.926, 9.292], [5.381, 4.021, 9.319], [0.025, 9.665, 9.211], [2.633, 4.33, 3.42], [1.03, 7.623, 6.893], [10.561, 4.658, 6.576], [8.788, 6.453, 5.542], [4.461, 6.121, 1.248], [7.094, 3.932, 1.538], [0.172, 1.69, 3.79], [7.68, 0.996, 2.581], [0.381, 9.908, 4.916], [5.489, 9.144, 1.861], [2.74, 3.848, 0.214], [5.778, 1.07, 0.027], [9.17, 6.884, 8.558], [5.118, 4.078, 5.557], [2.758, 1.829, 2.465], [8.004, 4.151, 7.433]], "Si": [[0.972, 4.593, 0.259], [6.276, 10.398, 7.941], [1.119, 0.504, 8.57], [7.225, 1.891, 1.106], [3.717, 10.496, 4.376], [1.002, 1.087, 5.433], [8.054, 6.986, 3.896], [8.968, 9.778, 5.125], [8.792, 1.86, 3.826], [1.011, 9.746, 0.258], [5.996, 2.255, 9.102], [1.18, 2.913, 2.84], [10.298, 2.395, 10.559], [3.561, 1.451, 7.151], [2.627, 6.048, 4.272], [2.821, 1.974, 0.578], [0.818, 10.466, 3.15], [8.823, 4.547, 5.7], [6.255, 9.698, 0.175], [0.886, 3.351, 7.631], [0.398, 7.093, 2.384], [10.243, 8.338, 7.96], [2.622, 6.896, 7.393], [3.646, 2.742, 3.917], [3.712, 10.016, 9.442], [0.087, 6.31, 5.745], [3.567, 4.352, 9.184], [6.611, 5.109, 8.305], [6.644, 10.097, 3.19], [8.879, 8.915, 1.793], [3.577, 4.244, 6.37], [8.975, 4.405, 2.262], [6.664, 4.168, 3.414], [1.412, 8.433, 5.187], [5.106, 7.303, 2.597], [8.964, 1.343, 7.029], [8.861, 10.361, 9.573], [2.995, 7.105, 0.163], [5.382, 5.927, 5.568], [8.014, 7.306, 7.012], [6.246, 1.387, 5.418], [5.944, 5.056, 0.378], [3.786, 9.98, 1.482], [9.613, 5.075, 8.234], [8.207, 7.29, 10.195], [5.374, 7.283, 8.747], [3.033, 5.001, 1.691]]}}, "structure_relaxed_by_dft": {"cubic_cell_side_angstrom": 10.577, "positions_angstrom": {"C": [[5.507, 1.429, 7.368], [8.117, 8.859, 3.651], [10.52, 3.609, 1.493], [0.867, 6.885, 4.112], [8.855, 6.191, 2.433], [3.088, 8.698, 4.431], [8.434, 3.728, 4.002], [0.34, 1.552, 7.167], [7.85, 2.434, 9.203], [2.796, 3.331, 7.742], [6.719, 6.303, 9.85], [8.304, 2.801, 7.954], [6.194, 6.594, 7.174], [8.057, 9.129, 0.134], [1.567, 6.25, 1.037], [5.526, 10.542, 4.595], [2.949, 1.43, 5.352], [8.183, 10.302, 7.839], [9.044, 7.113, 1.421], [3.384, 6.052, 5.973], [4.284, 0.78, 0.19], [8.237, 1.026, 5.405], [5.424, 9.163, 9.081], [1.22, 1.166, 10.439], [3.587, 7.652, 3.693], [2.821, 0.042, 8.025], [5.512, 3.048, 4.548], [2.808, 8.988, 0.183], [3.503, 6.494, 8.958], [0.221, 9.238, 1.866], [6.216, 6.182, 3.822], [8.702, 9.077, 6.936], [8.607, 1.599, 10.207], [2.709, 0.321, 2.771], [0.079, 3.917, 9.277], [5.347, 4.038, 9.359], [0.06, 9.641, 9.194], [2.591, 4.35, 3.401], [0.994, 7.589, 6.84], [10.548, 4.634, 6.533], [8.752, 6.423, 5.555], [4.468, 6.126, 1.239], [7.059, 3.873, 1.543], [0.186, 1.723, 3.802], [7.761, 0.919, 2.558], [0.352, 9.93, 4.905], [5.503, 9.158, 1.865], [2.713, 3.872, 0.222], [5.822, 1.061, 0.023], [9.189, 6.854, 8.555], [5.075, 4.068, 5.545], [2.759, 1.857, 2.464], [7.969, 4.133, 7.428]], "Si": [[0.953, 4.618, 0.244], [6.292, 10.399, 7.931], [1.153, 0.487, 8.548], [7.265, 1.866, 1.091], [3.722, 10.496, 4.399], [1.017, 1.087, 5.443], [7.963, 6.991, 3.964], [8.959, 9.79, 5.144], [8.801, 1.837, 3.845], [1.05, 9.786, 0.233], [6.012, 2.297, 9.106], [1.18, 2.964, 2.841], [10.307, 2.399, 10.542], [3.578, 1.449, 7.155], [2.574, 6.079, 4.232], [2.832, 1.994, 0.579], [0.841, 10.518, 3.156], [8.791, 4.512, 5.706], [6.293, 9.692, 0.181], [0.884, 3.343, 7.611], [0.514, 7.297, 2.244], [10.24, 8.318, 7.944], [2.623, 6.935, 7.367], [3.628, 2.751, 3.927], [3.746, 10.015, 9.443], [0.048, 6.295, 5.7], [3.546, 4.373, 9.195], [6.597, 5.089, 8.324], [6.647, 10.088, 3.218], [8.899, 8.991, 1.869], [3.587, 4.263, 6.416], [8.889, 4.326, 2.246], [6.638, 4.125, 3.433], [1.353, 8.435, 5.151], [5.081, 7.318, 2.595], [9.012, 1.343, 7.061], [8.895, 10.337, 9.589], [3.024, 7.12, 0.124], [5.347, 5.919, 5.568], [8.004, 7.284, 7.035], [6.251, 1.39, 5.452], [5.934, 5.044, 0.393], [3.8, 10.004, 1.488], [9.584, 5.028, 8.198], [8.299, 7.263, 10.182], [5.387, 7.285, 8.755], [3.025, 5.025, 1.68]]}}, "run_times": ["melt and quenches on learned NEPs in LAMMPS, and an anneal on PET-MAD-S 1.6, 6 runs (100 atoms): 4,936 to 5,746 s each on 4 vCPUs (AMD EPYC).", "r²SCAN+rVV10 relaxation in VASP, 5 runs (100 atoms): 515 to 821 s each on 16 vCPUs (AMD EPYC).", "a step, with no result, 3 runs: 54 to 62 s each on 16 vCPUs (AMD EPYC, Intel Xeon).", "r²SCAN+rVV10 elastic constants in VASP, 5 runs (100 atoms): 575 to 964 s each on 16 vCPUs (AMD EPYC).", "HSE06 levels in VASP, 3 runs (100 atoms): 99 to 679 s each on 16 vCPUs (AMD EPYC).", "r²SCAN optical spectrum in VASP, 3 runs (100 atoms): 571 to 1,218 s each on 16 vCPUs (AMD EPYC)."]}